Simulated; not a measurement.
{"series": "A molecule breaks one of a surface atom's bonds (the etchant: HCl; the proton's relay: none; the surface: amorphous Si₃N₄ with 4.3 F and 4.3 NH per nm²; the site: 1; the atom's end groups at first: F; the kind of bond: one to the solid; the earlier steps' gas: HF)", "what_changes": "the number of earlier steps on that atom", "about": "These values are gathered from the members' own records, and the series may have further members that aren't given here. A pair of members is compared in the methods that have both. The methods disagree on it if two put it in opposite orders, each by more than any stated margin, and it's otherwise too close to tell if one is within that margin. Signs are counted likewise. A percentage is null where the mean size is within the margin. Agreement between methods doesn't show that they're right.", "quantities": [{"quantity": "the barrier from the lowest earlier minimum on the surface to the saddle, in eV", "methods_and_checks": ["Plane-wave PAW DFT on slabs in VASP 6.6.1, with no zero-point terms. A learned potential proposed the structures, r²SCAN+rVV10 converged them, and any other method is a single point on those. Where 17 saddles from the same search were set against experiments, mostly for small molecules on silicon and metals, r²SCAN+rVV10's energy from the gas was off by 0.38 eV on average (70% of their mean size), and too low in 16. Against seven measured activation energies of eliminations from silanes, halodisilanes and germanes in the gas, r²SCAN+rVV10 with zero-point terms was off by 0.18 eV on average (8%), and missed our mark on the changes between like reactions (0.28 eV off, or about 100% of their mean size). On those molecules ωB97M-V (7%) and CCSD(T) (5%) met our marks. The highest step of one atom's removal didn't predict the measured activation energies of eight whole etches of Si and SiO₂, and missed our mark. Three of those, all by halogens or their atoms, had a stage for which no path to a stable product was found, and the other five were off by 0.8 eV on average (about 80%). These checks, and any counts of repeated searches, are from calculations in our DFT code, another code. The quickest 26 of 28 steps that were searched afresh in both codes had the same sort of outcome, though in one a search found only a part of the path. Their r²SCAN+rVV10 barriers and other energies differed by a mean 0.018 eV (under 2%), and by at most 0.05 eV but for two reaction energies (0.13 and 0.28 eV), whose searches probably found different products. The other 2 weren't compared. RPBE has no dispersion term, so can put a state that dispersion binds, as it does a large adsorbed molecule, far too high. The methods' agreement is therefore also counted without it."], "agreement": {"margin": 0.03, "all methods but RPBE": {"on_each_pair's_order": {"agree": 1, "disagree": 0}}, "all methods": {"on_each_pair's_order": {"agree": 0, "disagree": 1}}, "HSE06-D3(BJ) against r²SCAN+rVV10": {"on_each_pair's_order": {"agree": 1, "disagree": 0}, "mean_difference": 0.055, "mean_absolute_difference_as_percent_of_the_mean_size": 5.5}, "rev-vdW-DF2 against r²SCAN+rVV10": {"on_each_pair's_order": {"agree": 1, "disagree": 0}, "mean_difference": -0.01, "mean_absolute_difference_as_percent_of_the_mean_size": 1.0}, "RPBE against r²SCAN+rVV10": {"on_each_pair's_order": {"agree": 0, "disagree": 1}, "mean_difference": 0.175, "mean_absolute_difference_as_percent_of_the_mean_size": 17.5}}}, {"quantity": "the largest rise on the whole way from the reactants to the products, any desorption included, in eV", "methods_and_checks": ["Plane-wave PAW DFT on slabs in VASP 6.6.1, with no zero-point terms. A learned potential proposed the structures, r²SCAN+rVV10 converged them, and any other method is a single point on those. Where 17 saddles from the same search were set against experiments, mostly for small molecules on silicon and metals, r²SCAN+rVV10's energy from the gas was off by 0.38 eV on average (70% of their mean size), and too low in 16. Against seven measured activation energies of eliminations from silanes, halodisilanes and germanes in the gas, r²SCAN+rVV10 with zero-point terms was off by 0.18 eV on average (8%), and missed our mark on the changes between like reactions (0.28 eV off, or about 100% of their mean size). On those molecules ωB97M-V (7%) and CCSD(T) (5%) met our marks. The highest step of one atom's removal didn't predict the measured activation energies of eight whole etches of Si and SiO₂, and missed our mark. Three of those, all by halogens or their atoms, had a stage for which no path to a stable product was found, and the other five were off by 0.8 eV on average (about 80%). These checks, and any counts of repeated searches, are from calculations in our DFT code, another code. The quickest 26 of 28 steps that were searched afresh in both codes had the same sort of outcome, though in one a search found only a part of the path. Their r²SCAN+rVV10 barriers and other energies differed by a mean 0.018 eV (under 2%), and by at most 0.05 eV but for two reaction energies (0.13 and 0.28 eV), whose searches probably found different products. The other 2 weren't compared. RPBE has no dispersion term, so can put a state that dispersion binds, as it does a large adsorbed molecule, far too high. The methods' agreement is therefore also counted without it."], "agreement": {"margin": 0.03, "all methods but RPBE": {"on_each_pair's_order": {"agree": 1, "disagree": 0}}, "all methods": {"on_each_pair's_order": {"agree": 0, "disagree": 1}}, "HSE06-D3(BJ) against r²SCAN+rVV10": {"on_each_pair's_order": {"agree": 1, "disagree": 0}, "mean_difference": 0.055, "mean_absolute_difference_as_percent_of_the_mean_size": 5.5}, "rev-vdW-DF2 against r²SCAN+rVV10": {"on_each_pair's_order": {"agree": 1, "disagree": 0}, "mean_difference": -0.01, "mean_absolute_difference_as_percent_of_the_mean_size": 1.0}, "RPBE against r²SCAN+rVV10": {"on_each_pair's_order": {"agree": 0, "disagree": 1}, "mean_difference": 0.175, "mean_absolute_difference_as_percent_of_the_mean_size": 17.5}}}, {"quantity": "the saddle's energy from the gas, in eV", "methods_and_checks": ["Plane-wave PAW DFT on slabs in VASP 6.6.1, with no zero-point terms. A learned potential proposed the structures, r²SCAN+rVV10 converged them, and any other method is a single point on those. Where 17 saddles from the same search were set against experiments, mostly for small molecules on silicon and metals, r²SCAN+rVV10's energy from the gas was off by 0.38 eV on average (70% of their mean size), and too low in 16. Against seven measured activation energies of eliminations from silanes, halodisilanes and germanes in the gas, r²SCAN+rVV10 with zero-point terms was off by 0.18 eV on average (8%), and missed our mark on the changes between like reactions (0.28 eV off, or about 100% of their mean size). On those molecules ωB97M-V (7%) and CCSD(T) (5%) met our marks. The highest step of one atom's removal didn't predict the measured activation energies of eight whole etches of Si and SiO₂, and missed our mark. Three of those, all by halogens or their atoms, had a stage for which no path to a stable product was found, and the other five were off by 0.8 eV on average (about 80%). These checks, and any counts of repeated searches, are from calculations in our DFT code, another code. The quickest 26 of 28 steps that were searched afresh in both codes had the same sort of outcome, though in one a search found only a part of the path. Their r²SCAN+rVV10 barriers and other energies differed by a mean 0.018 eV (under 2%), and by at most 0.05 eV but for two reaction energies (0.13 and 0.28 eV), whose searches probably found different products. The other 2 weren't compared. RPBE has no dispersion term, so can put a state that dispersion binds, as it does a large adsorbed molecule, far too high. The methods' agreement is therefore also counted without it."], "agreement": {"margin": 0.03, "all methods but RPBE": {"on_each_pair's_order": {"agree": 1, "disagree": 0}}, "all methods": {"on_each_pair's_order": {"agree": 0, "disagree": 1}}, "HSE06-D3(BJ) against r²SCAN+rVV10": {"on_each_pair's_order": {"agree": 1, "disagree": 0}, "mean_difference": 0.045, "mean_absolute_difference_as_percent_of_the_mean_size": 6.8}, "rev-vdW-DF2 against r²SCAN+rVV10": {"on_each_pair's_order": {"agree": 1, "disagree": 0}, "mean_difference": 0.015, "mean_absolute_difference_as_percent_of_the_mean_size": 2.3}, "RPBE against r²SCAN+rVV10": {"on_each_pair's_order": {"agree": 0, "disagree": 1}, "mean_difference": 0.545, "mean_absolute_difference_as_percent_of_the_mean_size": 82.6}}}, {"quantity": "the adsorption energy, in eV"}, {"quantity": "the reaction energy, in eV", "methods_and_checks": ["Plane-wave PAW DFT on slabs in VASP 6.6.1, with no zero-point terms. A learned potential proposed the structures, r²SCAN+rVV10 converged them, and any other method is a single point on those. Where 17 saddles from the same search were set against experiments, mostly for small molecules on silicon and metals, r²SCAN+rVV10's energy from the gas was off by 0.38 eV on average (70% of their mean size), and too low in 16. Against seven measured activation energies of eliminations from silanes, halodisilanes and germanes in the gas, r²SCAN+rVV10 with zero-point terms was off by 0.18 eV on average (8%), and missed our mark on the changes between like reactions (0.28 eV off, or about 100% of their mean size). On those molecules ωB97M-V (7%) and CCSD(T) (5%) met our marks. The highest step of one atom's removal didn't predict the measured activation energies of eight whole etches of Si and SiO₂, and missed our mark. Three of those, all by halogens or their atoms, had a stage for which no path to a stable product was found, and the other five were off by 0.8 eV on average (about 80%). These checks, and any counts of repeated searches, are from calculations in our DFT code, another code. The quickest 26 of 28 steps that were searched afresh in both codes had the same sort of outcome, though in one a search found only a part of the path. Their r²SCAN+rVV10 barriers and other energies differed by a mean 0.018 eV (under 2%), and by at most 0.05 eV but for two reaction energies (0.13 and 0.28 eV), whose searches probably found different products. The other 2 weren't compared. RPBE has no dispersion term, so can put a state that dispersion binds, as it does a large adsorbed molecule, far too high. The methods' agreement is therefore also counted without it."], "agreement": {"margin": 0.03, "all methods but RPBE": {"on_each_pair's_order": {"agree": 3, "disagree": 0}}, "all methods": {"on_each_pair's_order": {"agree": 3, "disagree": 0}}, "HSE06-D3(BJ) against r²SCAN+rVV10": {"on_each_pair's_order": {"agree": 3, "disagree": 0}, "mean_difference": 0.0333, "mean_absolute_difference_as_percent_of_the_mean_size": 4.7}, "rev-vdW-DF2 against r²SCAN+rVV10": {"on_each_pair's_order": {"agree": 3, "disagree": 0}, "mean_difference": 0.0767, "mean_absolute_difference_as_percent_of_the_mean_size": 12.0}, "RPBE against r²SCAN+rVV10": {"on_each_pair's_order": {"agree": 3, "disagree": 0}, "mean_difference": 0.13, "mean_absolute_difference_as_percent_of_the_mean_size": 47.7}}}]}